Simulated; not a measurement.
{"formula": "RbAgCl2", "space_group": "Cmcm", "property": "Bader charges", "method": {"name": "r²SCAN+rVV10, with Bader's analysis of the density", "program": "our DFT code", "known_error": "In our tests on over 100 crystals, our DFT code's and VASP's mean charges of an element differed by 0.01 e in the median, and by about 0.3 e at most, in perchlorates, where our DFT code's match a calculation with all the electrons."}, "notes": ["A Bader charge is not an oxidation state: in a salt it's usually smaller, and in an alloy it also counts how the atoms share the space.", "Our own script averages the atoms' charges, and gives any maximum of the density on a bond between two like atoms of a non-metal or metalloid to those atoms.", "The remaining notes are on the crystal's structure and ground state.", "r²SCAN+rVV10 puts Cu's and Ag's filled d levels too high, so such a compound's gap is typically 1 to 2 eV too narrow, and can close."], "caution": "The crystal's structure or ground state is in some doubt; see the notes after the results.", "structure": {"cell": {"a": 4.369, "b": 14.613, "c": 7.155}, "sites": [["Rb", "4c", 0, 0.3852, 0.25], ["Ag", "4c", 0, 0.1296, 0.25], ["Cl", "4a", 0, 0, 0], ["Cl", "4c", 0, 0.7176, 0.25]], "relaxed_in": "r²SCAN+rVV10", "starting_structure": "a calculated one, made by putting other elements into a structure from the Materials Project or the Crystallography Open Database and relaxing it with the learned potential PET-OMat"}, "values": {"mean_charges_e": {"Rb": 0.86, "Ag": 0.55, "Cl": -0.71}, "mean_basin_volumes_Å3": {"Rb": 27.4, "Ag": 23.4, "Cl": 31.7}}, "ground_state": {"method": "r²SCAN+rVV10", "program": "our DFT code", "energy_above_hull_meV_per_atom": 22, "magnetic_order": "none"}, "notes_on_the_results": {"notes": ["The remaining notes are on the crystal's structure and ground state.", "Another structure of this formula, one built by analogy with a form of CsAgCl₂, in space group Cmcm too but with its atoms arranged differently, lies 15 meV per atom below the crystal."]}, "run_times": {"this_property": ["Our DFT code, r²SCAN+rVV10 single point with Bader charges (8 atoms, 160 k-points): 16 s on 4 vCPUs (Intel Xeon)."]}}